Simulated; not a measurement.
{"subject": "Diffusion of Mg along the Σ9 (221)[1-10] symmetric tilt boundary of Ir (fcc)", "series": ["Solutes and the host's own atoms diffusing along the Σ9 (221)[1-10] symmetric tilt boundary of Ir (fcc), in which the moving element changes", "Diffusion of Mg along grain boundaries of Ir (fcc), in which the boundary changes", "Diffusion of Mg along the Σ9 (221)[1-10] symmetric tilt boundary of metals, in which the host changes"], "method": "Plane-wave PAW r²SCAN, at a cutoff of 570 eV, with no spin–orbit coupling, zero-point energy, tunnelling or entropy. The periodic cell has 152 sites and one defect, 9.8 Å from its images. Its size is fixed, as are the atoms at its second boundary, 12.5 Å away. The perfect crystal's cell has 108 sites, and meshes that are about as dense. A learned potential proposed the defect's forms and the hops between them, some of several atoms at once, within about 4.5 Å of the boundary. An optimiser of ours then relaxed on r²SCAN's forces the forms that might be lowest, and the forms and saddles of the lowest routes, aiming at 0.03 eV/Å, on 4 k-points and with a Gaussian smearing of 0.25 eV. Those runs had no spin. It passed by those of the host's hops that the potential, corrected by the case's DFT results, put about 0.3 eV or more under their route's top. Hops in which atoms pass from site to site in a ring round the cell were left out. Each relaxed hop was traced from end to end, in steps that move no atom by more than about 1 Å, so a short one may have no points but its ends and its top. No frequencies were calculated. Each energy is a single point on 28 k-points, with a search for lower electronic states, extrapolated from a smearing of 0.15 eV. There the program solves a few k-points and interpolates to the rest, and the search's trials take a coarser mesh. The other methods are such single points on r²SCAN's deciding structures, on 28 k-points, scaled to their own volume of Ir: PBEsol (330 eV, lengths × 0.9959) and RPBE (330 eV, lengths × 1.011). Lengths, charges and moments are r²SCAN's. A route is a chain of hops that carries Mg on without end, at least partly along the named direction, and its migration barrier is its highest point over that defect's lowest form. A guest and its vacancy or extra atom travel together, within about half the cell's width, so routes on which they part are left out. Each activation energy counts from the lowest state in its own cell, so where the boundary binds the mover it can have a higher one than the crystal and still carry more. An activation energy adds the cost of forming that defect from the lowest state of Mg in the same cell, with the host's atoms taken from or given to the perfect crystal.", "known_errors": "In random cases without a gap, a second search, twice as hard and on another potential, changed the easiest direction's value by 0.03 eV on average (2% of the mean value), and by over 0.1 eV in 4 of 32, and the other direction's by 0.02 eV on average (1% of the mean value), and by over 0.1 eV in 3 of 32. In tests, mostly of metals' grain boundaries, a new search in a cell of about twice the area changed the easiest direction's value by 0.15 eV on average (8% of the mean value), and by over 0.1 eV in 7 of 12, and the other direction's by 0.13 eV on average (6% of the mean value), and by over 0.1 eV in 3 of 11. One ordered boundary or interface at 0 K isn't a real one, which is more disordered and has many routes.", "lab_check": "This sort missed its lab check, of activation energies in metals. Differences between guests in one metal were off by 0.41 eV, or 148% of their measured size. Differences between metals' self-diffusion were off by 0.50 eV, or 54% of their measured size. Most guests' measurements are of the triple product, which includes segregation, and were compared with the route's top over the guest in the perfect crystal. The median of three of our higher-energy boundaries stood for a polycrystal. Each was taken in its easiest direction, though a real polycrystal needs the harder ones too.", "clean_boundary": {"method": "r²SCAN", "crystal": "fcc", "sigma": 9, "disorientation_deg": 38.94, "energy_J_m2": 1.286, "excess_volume_A": 0.3, "work_of_separation_J_m2": 4.45, "roomiest_hole_radius_A": 2.12, "roomiest_hole_radius_in_the_bulk_A": 1.92, "repeat_in_coincidence_cells": 1, "found_by": "A search of 1,811 trials on interatomic potentials, ranked by the learned PET-MAD, varied the grains' slide, the boundary's number of atoms and its repeat, at the crystal's composition. r²SCAN relaxed the lowest candidates, and this is the lowest of those that ended soundly, or the simplest that ties with it."}, "in_the_perfect_crystal": [{"defect": "Mg on a site", "searched": {"PET-MAD": {"starts": 5, "forms": 1}, "r²SCAN": {"forms": 1}}, "forms": [{"form": "A", "Mg": {"neighbours_A": {"Ir": [2.73, 2.73, 2.73, 2.73, 2.73, 2.73, 2.73, 2.73, 2.73, 2.73, 2.73, 2.73]}, "next_atom_beyond_those_A": 3.82, "Voronoi_volume_A3": 14.4, "from_the_nearest_Ir_site_A": 0.0, "Bader_charge_e": 1.64}, "over_the_lowest_form_eV": {"r²SCAN": 0.0}}], "lowest_form_over_the_lowest_state_of_Mg_here_eV": {"r²SCAN": 0.0, "PBEsol": 0.0, "RPBE": 0.0}}, {"defect": "Mg in place of Ir, with one Ir vacancy", "searched": {"PET-MAD": {"starts": 20, "forms": 5, "paths": 14}, "r²SCAN": {"forms": 4, "paths": 2, "further_tops_looked_at": 1}}, "forms": [{"form": "A", "Mg": {"neighbours_A": {"Ir": [2.72, 2.72, 2.72, 2.72, 2.73, 2.73, 2.75, 2.75, 2.75, 2.75, 2.75, 2.79]}, "next_atom_beyond_those_A": 3.79, "Voronoi_volume_A3": 14.5, "from_the_nearest_Ir_site_A": 0.04, "Bader_charge_e": 1.65}, "emptiest_Ir_site_before_it_was_emptied": {"neighbours_A": {"Ir": [2.72, 2.72, 2.72, 2.72, 2.72, 2.72, 2.72, 2.72, 2.72, 2.72, 2.72, 2.72]}, "next_atom_beyond_those_A": 3.84, "Voronoi_volume_A3": 14.2}, "nearest_atom_to_that_site_now_A": 2.64, "Mg_to_that_A": 5.39, "over_the_lowest_form_eV": {"r²SCAN": 0.0}}, {"form": "B", "Mg": {"neighbours_A": {"Ir": [2.73, 2.73, 2.73, 2.73, 2.73, 2.73, 2.73, 2.73, 2.73, 2.73, 2.73, 2.73]}, "next_atom_beyond_those_A": 3.82, "Voronoi_volume_A3": 14.4, "from_the_nearest_Ir_site_A": 0.01, "Bader_charge_e": 1.64}, "emptiest_Ir_site_before_it_was_emptied": {"neighbours_A": {"Ir": [2.72, 2.72, 2.72, 2.72, 2.72, 2.72, 2.72, 2.72, 2.72, 2.72, 2.72, 2.72]}, "next_atom_beyond_those_A": 3.84, "Voronoi_volume_A3": 14.2}, "nearest_atom_to_that_site_now_A": 2.67, "Mg_to_that_A": 7.19, "over_the_lowest_form_eV": {"r²SCAN": 0.03}}, {"form": "C", "Mg": {"neighbours_A": {"Ir": [2.72, 2.72, 2.73, 2.73, 2.73, 2.73, 2.73, 2.73, 2.73, 2.73, 2.75, 2.75]}, "next_atom_beyond_those_A": 3.82, "Voronoi_volume_A3": 14.4, "from_the_nearest_Ir_site_A": 0.01, "Bader_charge_e": 1.64}, "emptiest_Ir_site_before_it_was_emptied": {"neighbours_A": {"Ir": [2.72, 2.72, 2.72, 2.72, 2.72, 2.72, 2.72, 2.72, 2.72, 2.72, 2.72, 2.72]}, "next_atom_beyond_those_A": 3.84, "Voronoi_volume_A3": 14.2}, "nearest_atom_to_that_site_now_A": 2.67, "Mg_to_that_A": 4.7, "over_the_lowest_form_eV": {"r²SCAN": 0.13}}, {"form": "D", "Mg": {"neighbours_A": {"Ir": [2.68, 2.68, 2.68, 2.68, 2.72, 2.72, 2.8, 2.8, 2.8, 2.8, 2.87]}, "next_atom_beyond_those_A": 3.67, "Voronoi_volume_A3": 16.0, "from_the_nearest_Ir_site_A": 0.16, "Bader_charge_e": 1.64}, "emptiest_Ir_site_before_it_was_emptied": {"neighbours_A": {"Ir": [2.72, 2.72, 2.72, 2.72, 2.72, 2.72, 2.72, 2.72, 2.72, 2.72, 2.72, 2.72]}, "next_atom_beyond_those_A": 3.84, "Voronoi_volume_A3": 14.2}, "nearest_atom_to_that_site_now_A": 2.56, "Mg_to_that_A": 2.56, "over_the_lowest_form_eV": {"r²SCAN": 0.13}}], "lowest_form_over_the_lowest_state_of_Mg_here_eV": {"r²SCAN": 1.59, "PBEsol": 1.84, "RPBE": 1.51}, "main_hops": [{"hop": 1, "between_forms": ["D", "D"], "atoms_that_move_A": [["Mg", 2.4]], "Mg_at_the_top": {"neighbours_A": {"Ir": [2.48, 2.48, 2.48, 2.48]}, "next_atom_beyond_those_A": 2.98, "Voronoi_volume_A3": 17.9, "Bader_charge_e": 1.63}, "top_over_its_two_ends_eV": {"r²SCAN": [0.8, 0.8]}, "top_over_the_lowest_form_eV": {"r²SCAN": 0.93}}, {"hop": 2, "between_forms": ["D", "C"], "atoms_that_move_A": [["Ir", 2.63]], "Ir_at_the_top": {"neighbours_A": {"Ir": [2.47, 2.48, 2.49, 2.51, 2.85, 2.92, 2.94, 2.97]}, "next_atom_beyond_those_A": 3.45, "Voronoi_volume_A3": 17.7, "Bader_charge_e": 0.06}, "top_over_its_two_ends_eV": {"r²SCAN": [2.53, 2.53]}, "top_over_the_lowest_form_eV": {"r²SCAN": 2.66}}], "lowest_route_in_any_direction": {"hops_in_a_repeat": 7, "repeat_A": 2.72, "highest_hop": 2, "migration_barrier_eV": {"r²SCAN": 2.66, "PBEsol": 2.75, "RPBE": 2.46}}}, {"defect": "Mg as an interstitial, or on a site beside an interstitial Ir atom", "not_calculated": "The learned potential put this defect's forms, and any routes that it found, over 1 eV above another's."}], "at_the_boundary": [{"defect": "Mg on a site", "searched": {"PET-MAD": {"starts": 23, "forms": 7}, "r²SCAN": {"forms": 3}}, "forms": [{"form": "A", "Mg": {"height_A": 3.6, "neighbours_A": {"Ir": [2.68, 2.71, 2.72, 2.73, 2.73, 2.74, 2.74, 2.75, 2.75, 2.79, 2.79, 2.79]}, "next_atom_beyond_those_A": 3.76, "Voronoi_volume_A3": 14.6, "from_the_nearest_Ir_site_A": 0.08, "Bader_charge_e": 1.65}, "over_the_lowest_form_eV": {"r²SCAN": 0.0}}], "lowest_form_over_the_lowest_state_of_Mg_here_eV": {"r²SCAN": 0.0, "PBEsol": 0.0, "RPBE": 0.0}}, {"defect": "Mg in place of Ir, with one Ir vacancy", "searched": {"PET-MAD": {"starts": 176, "forms": 207, "paths": 930}, "r²SCAN": {"forms": 18, "paths": 15, "further_tops_looked_at": 11}}, "forms": [{"form": "A", "Mg": {"height_A": 0.11, "neighbours_A": {"Ir": [2.8, 2.8, 2.86, 2.86, 2.89, 2.94, 2.94, 2.95, 2.96, 3.12, 3.12]}, "next_atom_beyond_those_A": 3.51, "Voronoi_volume_A3": 19.3, "from_the_nearest_Ir_site_A": 1.16, "Bader_charge_e": 1.66}, "emptiest_Ir_site_before_it_was_emptied": {"height_A": 0.55, "neighbours_A": {"Ir": [2.56, 2.64, 2.64, 2.65, 2.68, 2.68, 2.7, 2.7, 2.72, 2.72]}, "next_atom_beyond_those_A": 3.73, "Voronoi_volume_A3": 14.9}, "nearest_atom_to_that_site_now_A": 1.57, "Mg_to_that_A": 1.57, "over_the_lowest_form_eV": {"r²SCAN": 0.0}}, {"form": "B", "Mg": {"height_A": 0.79, "neighbours_A": {"Ir": [2.56, 2.62, 2.62, 2.75, 2.8, 2.81, 2.86, 2.93, 2.95, 3.0, 3.04]}, "next_atom_beyond_those_A": 3.46, "Voronoi_volume_A3": 16.5, "from_the_nearest_Ir_site_A": 0.38, "Bader_charge_e": 1.65}, "emptiest_Ir_site_before_it_was_emptied": {"height_A": 1.17, "neighbours_A": {"Ir": [2.56, 2.64, 2.64, 2.68, 2.68, 2.68, 2.72, 2.72, 2.76, 2.76]}, "next_atom_beyond_those_A": 3.37, "Voronoi_volume_A3": 15.4}, "nearest_atom_to_that_site_now_A": 2.35, "Mg_to_that_A": 4.74, "over_the_lowest_form_eV": {"r²SCAN": 0.61}}, {"form": "C", "Mg": {"height_A": 0.97, "neighbours_A": {"Ir": [2.55, 2.57, 2.67, 2.74, 2.79, 2.85, 2.88, 2.94, 2.95, 3.16]}, "next_atom_beyond_those_A": 3.51, "Voronoi_volume_A3": 18.0, "from_the_nearest_Ir_site_A": 0.29, "Bader_charge_e": 1.64}, "emptiest_Ir_site_before_it_was_emptied": {"height_A": 1.17, "neighbours_A": {"Ir": [2.56, 2.64, 2.64, 2.68, 2.68, 2.68, 2.72, 2.72, 2.76, 2.76]}, "next_atom_beyond_those_A": 3.37, "Voronoi_volume_A3": 15.4}, "nearest_atom_to_that_site_now_A": 2.52, "Mg_to_that_A": 2.53, "over_the_lowest_form_eV": {"r²SCAN": 0.77}}, {"form": "D", "Mg": {"height_A": 2.0, "neighbours_A": {"Ir": [2.57, 2.63, 2.71, 2.79, 2.82, 2.89, 2.95, 3.03, 3.18, 3.21]}, "next_atom_beyond_those_A": 3.36, "Voronoi_volume_A3": 18.8, "from_the_nearest_Ir_site_A": 0.56, "Bader_charge_e": 1.64}, "emptiest_Ir_site_before_it_was_emptied": {"height_A": 1.72, "neighbours_A": {"Ir": [2.68, 2.68, 2.69, 2.69, 2.72, 2.72, 2.72, 2.76, 2.76, 2.76, 2.76]}, "next_atom_beyond_those_A": 3.37, "Voronoi_volume_A3": 15.1}, "nearest_atom_to_that_site_now_A": 2.24, "Mg_to_that_A": 2.24, "over_the_lowest_form_eV": {"r²SCAN": 0.96}}, {"form": "E", "Mg": {"height_A": 1.67, "neighbours_A": {"Ir": [2.65, 2.68, 2.7, 2.71, 2.74, 2.78, 2.78, 2.78, 2.8, 2.86, 3.25]}, "next_atom_beyond_those_A": 3.73, "Voronoi_volume_A3": 16.4, "from_the_nearest_Ir_site_A": 0.08, "Bader_charge_e": 1.63}, "emptiest_Ir_site_before_it_was_emptied": {"height_A": 1.17, "neighbours_A": {"Ir": [2.56, 2.64, 2.64, 2.68, 2.68, 2.68, 2.72, 2.72, 2.76, 2.76]}, "next_atom_beyond_those_A": 3.37, "Voronoi_volume_A3": 15.4}, "nearest_atom_to_that_site_now_A": 2.5, "Mg_to_that_A": 2.78, "over_the_lowest_form_eV": {"r²SCAN": 1.12}}, {"form": "F", "Mg": {"height_A": 2.24, "neighbours_A": {"Ir": [2.67, 2.68, 2.68, 2.68, 2.77, 2.77, 2.79, 2.79, 2.79, 2.8, 2.88]}, "next_atom_beyond_those_A": 3.59, "Voronoi_volume_A3": 15.6, "from_the_nearest_Ir_site_A": 0.17, "Bader_charge_e": 1.64}, "emptiest_Ir_site_before_it_was_emptied": {"height_A": 0.55, "neighbours_A": {"Ir": [2.56, 2.64, 2.64, 2.65, 2.68, 2.68, 2.7, 2.7, 2.72, 2.72]}, "next_atom_beyond_those_A": 3.73, "Voronoi_volume_A3": 14.9}, "nearest_atom_to_that_site_now_A": 2.46, "Mg_to_that_A": 4.7, "over_the_lowest_form_eV": {"r²SCAN": 1.51}}, {"form": "G", "Mg": {"height_A": 1.01, "neighbours_A": {"Ir": [2.53, 2.63, 2.68, 2.73, 2.77, 2.79, 2.81, 2.81, 2.82]}, "next_atom_beyond_those_A": 3.25, "Voronoi_volume_A3": 17.1, "from_the_nearest_Ir_site_A": 0.17, "Bader_charge_e": 1.63}, "emptiest_Ir_site_before_it_was_emptied": {"height_A": 1.72, "neighbours_A": {"Ir": [2.68, 2.68, 2.69, 2.69, 2.72, 2.72, 2.72, 2.76, 2.76, 2.76, 2.76]}, "next_atom_beyond_those_A": 3.37, "Voronoi_volume_A3": 15.1}, "nearest_atom_to_that_site_now_A": 2.62, "Mg_to_that_A": 2.74, "over_the_lowest_form_eV": {"r²SCAN": 1.52}}, {"form": "H", "Mg": {"height_A": 0.88, "neighbours_A": {"Ir": [2.57, 2.58, 2.61, 2.74, 2.8, 2.8, 2.91, 2.91, 2.91, 2.95, 3.11]}, "next_atom_beyond_those_A": 3.52, "Voronoi_volume_A3": 16.3, "from_the_nearest_Ir_site_A": 0.29, "Bader_charge_e": 1.64}, "emptiest_Ir_site_before_it_was_emptied": {"height_A": 0.55, "neighbours_A": {"Ir": [2.56, 2.64, 2.64, 2.65, 2.68, 2.68, 2.7, 2.7, 2.72, 2.72]}, "next_atom_beyond_those_A": 3.73, "Voronoi_volume_A3": 14.9}, "nearest_atom_to_that_site_now_A": 1.66, "Mg_to_that_A": 3.6, "host_atoms_well_off_their_sites": 2, "over_the_lowest_form_eV": {"r²SCAN": 2.01}}], "lowest_form_over_the_lowest_state_of_Mg_here_eV": {"r²SCAN": 0.64, "PBEsol": 0.6, "RPBE": 0.5}, "main_hops": [{"hop": 1, "between_forms": ["C", "C"], "atoms_that_move_A": [["Mg", 2.32]], "Mg_at_the_top": {"height_A": 0.73, "neighbours_A": {"Ir": [2.44, 2.62, 2.69, 2.69, 2.72]}, "next_atom_beyond_those_A": 3.11, "Voronoi_volume_A3": 19.5, "Bader_charge_e": 1.63}, "top_over_its_two_ends_eV": {"r²SCAN": [0.29, 0.29]}, "top_over_the_lowest_form_eV": {"r²SCAN": 1.07}}, {"hop": 2, "between_forms": ["one that isn't listed", "H"], "atoms_that_move_A": [["Ir", 1.37]], "Ir_at_the_top": {"height_A": 0.44, "neighbours_A": {"Ir": [2.48, 2.51, 2.52, 2.59, 2.84, 3.0, 3.07]}, "next_atom_beyond_those_A": 3.31, "Voronoi_volume_A3": 17.6, "Bader_charge_e": 0.06}, "top_over_the_lowest_form_eV": {"r²SCAN": 2.13}}, {"hop": 3, "between_forms": ["H", "B"], "atoms_that_move_A": [["Ir", 1.71], ["Ir", 1.14]], "Ir_at_the_top": {"height_A": 0.28, "neighbours_A": {"Ir": [2.4, 2.5, 2.53, 2.65, 2.67, 2.71]}, "next_atom_beyond_those_A": 3.02, "Voronoi_volume_A3": 16.9, "Bader_charge_e": 0.02}, "top_over_its_two_ends_eV": {"r²SCAN": [0.13, 1.53]}, "top_over_the_lowest_form_eV": {"r²SCAN": 2.14}}, {"hop": 4, "between_forms": ["E", "G"], "atoms_that_move_A": [["Mg", 2.76]], "Mg_at_the_top": {"height_A": 1.46, "neighbours_A": {"Ir": [2.44, 2.47, 2.47, 2.61, 2.83, 2.86, 2.87]}, "next_atom_beyond_those_A": 3.29, "Voronoi_volume_A3": 18.5, "Bader_charge_e": 1.61}, "top_over_its_two_ends_eV": {"r²SCAN": [1.27, 0.87]}, "top_over_the_lowest_form_eV": {"r²SCAN": 2.38}}, {"hop": 5, "between_forms": ["F", "D"], "atoms_that_move_A": [["Ir", 2.51]], "Ir_at_the_top": {"height_A": 0.62, "neighbours_A": {"Ir": [2.47, 2.47, 2.59, 2.64, 2.65, 2.77], "Mg": [2.97]}, "next_atom_beyond_those_A": 3.42, "Voronoi_volume_A3": 17.9, "Bader_charge_e": -0.09}, "top_over_its_two_ends_eV": {"r²SCAN": [1.03, 1.58]}, "top_over_the_lowest_form_eV": {"r²SCAN": 2.54}}, {"hop": 6, "between_forms": ["one that isn't listed", "one that isn't listed"], "atoms_that_move_A": [["Ir", 2.48], ["Ir", 1.1]], "Ir_at_the_top": {"height_A": 0.32, "neighbours_A": {"Ir": [2.42, 2.51, 2.59, 2.62, 2.69], "Mg": [2.63]}, "next_atom_beyond_those_A": 3.14, "Voronoi_volume_A3": 17.2, "Bader_charge_e": -0.18}, "top_over_the_lowest_form_eV": {"r²SCAN": 2.54}}, {"hop": 7, "between_forms": ["C", "one that isn't listed"], "atoms_that_move_A": [["Ir", 1.79]], "Ir_at_the_top": {"height_A": 0.96, "neighbours_A": {"Ir": [2.5, 2.5, 2.52, 2.56, 2.74, 2.79, 2.94], "Mg": [3.1]}, "next_atom_beyond_those_A": 3.34, "Voronoi_volume_A3": 17.6, "Bader_charge_e": -0.04}, "top_over_the_lowest_form_eV": {"r²SCAN": 2.55}}], "lowest_route_along_[1-10]": {"hops_in_a_repeat": 9, "repeat_A": {"[1-10]": 2.72, "[11-4]": 0.0}, "highest_hop": 3, "migration_barrier_eV": {"r²SCAN": 2.14, "PBEsol": 2.27, "RPBE": 2.01}}, "lowest_route_along_[11-4]": {"hops_in_a_repeat": 38, "repeat_A": {"[1-10]": 2.72, "[11-4]": 8.16}, "highest_hop": 7, "migration_barrier_eV": {"r²SCAN": 2.55, "PBEsol": 2.76, "RPBE": 2.38}}}, {"defect": "Mg as an interstitial, or on a site beside an interstitial Ir atom", "searched": {"PET-MAD": {"starts": 139, "forms": 33, "paths": 481}, "r²SCAN": {"forms": 6, "paths": 5, "further_tops_looked_at": 3}}, "forms": [{"form": "A", "Mg": {"height_A": 0.5, "neighbours_A": {"Ir": [2.3, 2.38, 2.38, 2.44, 2.53, 2.53, 2.58, 2.58]}, "next_atom_beyond_those_A": 3.38, "Voronoi_volume_A3": 12.8, "from_the_nearest_Ir_site_A": 2.02, "Bader_charge_e": 1.59}, "over_the_lowest_form_eV": {"r²SCAN": 0.0}}, {"form": "B", "Mg": {"height_A": 0.51, "neighbours_A": {"Ir": [2.68, 2.73, 2.74, 2.75, 2.75, 2.77, 2.77, 2.78, 2.79, 2.79]}, "next_atom_beyond_those_A": 3.23, "Voronoi_volume_A3": 16.4, "from_the_nearest_Ir_site_A": 0.08, "Bader_charge_e": 1.63}, "Ir_atom_farthest_off_a_site": {"height_A": 0.3, "neighbours_A": {"Ir": [2.37, 2.42, 2.46, 2.47, 2.55, 2.6, 2.6, 2.64]}, "next_atom_beyond_those_A": 3.23, "Voronoi_volume_A3": 13.6, "from_the_nearest_Ir_site_A": 1.96}, "Mg_to_that_A": 3.23, "host_atoms_well_off_their_sites": 1, "over_the_lowest_form_eV": {"r²SCAN": 0.68}}, {"form": "C", "Mg": {"height_A": 0.51, "neighbours_A": {"Ir": [2.61, 2.61, 2.65, 2.69, 2.69, 2.7, 2.71, 2.77, 2.83, 2.83, 2.94]}, "next_atom_beyond_those_A": 3.74, "Voronoi_volume_A3": 15.3, "from_the_nearest_Ir_site_A": 0.12, "Bader_charge_e": 1.63}, "Ir_atom_farthest_off_a_site": {"height_A": 0.36, "neighbours_A": {"Ir": [2.35, 2.39, 2.4, 2.51, 2.58, 2.58, 2.59], "Mg": [2.61]}, "next_atom_beyond_those_A": 3.34, "Voronoi_volume_A3": 13.3, "from_the_nearest_Ir_site_A": 2.05}, "Mg_to_that_A": 2.61, "host_atoms_well_off_their_sites": 1, "over_the_lowest_form_eV": {"r²SCAN": 0.73}}, {"form": "D", "Mg": {"height_A": 0.61, "neighbours_A": {"Ir": [2.5, 2.52, 2.56, 2.56, 2.8, 2.8, 2.82, 2.9, 2.9]}, "next_atom_beyond_those_A": 3.19, "Voronoi_volume_A3": 15.7, "from_the_nearest_Ir_site_A": 0.42, "Bader_charge_e": 1.62}, "Ir_atom_farthest_off_a_site": {"height_A": 0.37, "neighbours_A": {"Ir": [2.37, 2.38, 2.42, 2.55, 2.56, 2.6, 2.61], "Mg": [2.52]}, "next_atom_beyond_those_A": 3.42, "Voronoi_volume_A3": 13.4, "from_the_nearest_Ir_site_A": 2.07}, "Mg_to_that_A": 2.52, "host_atoms_well_off_their_sites": 1, "over_the_lowest_form_eV": {"r²SCAN": 0.79}}], "lowest_form_over_the_lowest_state_of_Mg_here_eV": {"r²SCAN": 2.5, "PBEsol": 2.48, "RPBE": 2.4}, "main_hops": [{"hop": 1, "between_forms": ["A", "A"], "atoms_that_move_A": [["Mg", 2.72]], "Mg_at_the_top": {"height_A": 0.71, "neighbours_A": {"Ir": [2.25, 2.28, 2.39, 2.45, 2.45, 2.76, 2.77]}, "next_atom_beyond_those_A": 3.28, "Voronoi_volume_A3": 13.7, "Bader_charge_e": 1.59}, "top_over_its_two_ends_eV": {"r²SCAN": [0.88, 0.88]}, "top_over_the_lowest_form_eV": {"r²SCAN": 0.88}}, {"hop": 2, "between_forms": ["A", "C"], "atoms_that_move_A": [["Ir", 2.35], ["Mg", 2.14]], "Mg_at_the_top": {"height_A": 0.02, "neighbours_A": {"Ir": [2.38, 2.48, 2.48, 2.48, 2.51]}, "next_atom_beyond_those_A": 2.81, "Voronoi_volume_A3": 15.1, "Bader_charge_e": 1.61}, "top_over_its_two_ends_eV": {"r²SCAN": [1.99, 1.27]}, "top_over_the_lowest_form_eV": {"r²SCAN": 1.99}}, {"hop": 3, "between_forms": ["D", "B"], "atoms_that_move_A": [["Ir", 2.63]], "Ir_at_the_top": {"height_A": 0.84, "neighbours_A": {"Ir": [2.33, 2.35, 2.41, 2.44, 2.49, 2.76], "Mg": [2.9]}, "next_atom_beyond_those_A": 3.23, "Voronoi_volume_A3": 14.4, "Bader_charge_e": -0.04}, "top_over_its_two_ends_eV": {"r²SCAN": [1.51, 1.62]}, "top_over_the_lowest_form_eV": {"r²SCAN": 2.3}}], "lowest_route_along_[1-10]": {"hops_in_a_repeat": 1, "repeat_A": {"[1-10]": 2.72, "[11-4]": 0.0}, "highest_hop": 1, "migration_barrier_eV": {"r²SCAN": 0.88, "PBEsol": 0.9, "RPBE": 0.79}}, "lowest_route_along_[11-4]": {"hops_in_a_repeat": 8, "repeat_A": {"[1-10]": 2.72, "[11-4]": 8.16}, "highest_hop": 3, "migration_barrier_eV": {"r²SCAN": 2.3, "PBEsol": 2.4, "RPBE": 1.92}}}], "result": {"in the perfect crystal": {"carried_in_r²SCAN_by": "Mg in place of Ir, with one Ir vacancy", "activation_energy_eV": {"r²SCAN": 4.26, "PBEsol": 4.59, "RPBE": 3.97}}, "along [1-10]": {"carried_in_r²SCAN_by": "Mg in place of Ir, with one Ir vacancy", "activation_energy_eV": {"r²SCAN": 2.78, "PBEsol": 2.87, "RPBE": 2.51}}, "along [11-4]": {"carried_in_r²SCAN_by": "Mg in place of Ir, with one Ir vacancy", "activation_energy_eV": {"r²SCAN": 3.19, "PBEsol": 3.36, "RPBE": 2.88}}, "segregation_energy_eV_negative_if_bound": {"r²SCAN": -0.23, "PBEsol": -0.2, "RPBE": -0.2}, "easiest_top_over_the_lowest_state_in_the_perfect_crystal_eV": {"r²SCAN": 2.55, "PBEsol": 2.67, "RPBE": 2.31}, "easiest_direction_less_the_perfect_crystal_eV": {"r²SCAN": -1.47, "PBEsol": -1.72, "RPBE": -1.46}, "agreement": "The methods agree on the sign. In r²SCAN, PBEsol and RPBE the activation energy is lower along the boundary. They span 0.26 eV, or 15% of the largest.", "with_the_segregation_energy_counted": {"about": "That difference plus the segregation energy is the change in the activation energy of the flux of Mg, while it's dilute and in equilibrium with the perfect crystal. A strongly bound one soon fills its sites, and then gains less.", "easiest_direction_less_the_perfect_crystal_eV": {"r²SCAN": -1.71, "PBEsol": -1.92, "RPBE": -1.66}, "agreement": "The methods agree on the sign. In r²SCAN, PBEsol and RPBE that flux has a lower activation energy along the boundary. They span 0.26 eV, or 14% of the largest."}, "log10_rates": {"about": "The common logarithm of (kT/h) exp(−E/kT), per second, with that activation energy as E. The prefactor is assumed, and entropies and correlation are left out, so it may be off by a few powers of ten.", "at_100_C": {"easiest direction": {"r²SCAN": -24.7, "PBEsol": -25.9, "RPBE": -21.0, "spread": 4.9}, "perfect crystal": {"r²SCAN": -44.6, "PBEsol": -49.1, "RPBE": -40.7, "spread": 8.4}}, "at_400_C": {"easiest direction": {"r²SCAN": -7.7, "PBEsol": -8.3, "RPBE": -5.6, "spread": 2.7}, "perfect crystal": {"r²SCAN": -18.7, "PBEsol": -21.2, "RPBE": -16.6, "spread": 4.6}}}}, "structures": {"of": "Mg in place of Ir, with one Ir vacancy, at the boundary, relaxed in r²SCAN", "cell_A": [[5.4376, 8.1564, 0.0], [-5.4376, 8.1564, 0.0], [0.0, 0.0, 24.9579]], "boundary_at_z_A": 12.48, "symbols": "Ir Ir Ir Ir Ir Ir Ir Ir Ir Ir Ir Ir Ir Ir Ir Ir Ir Ir Ir Ir Ir Ir Ir Ir Ir Ir Ir Ir Ir Ir Ir Ir Ir Ir Ir Ir Ir Ir Ir Ir Ir Ir Ir Ir Ir Ir Ir Ir Ir Ir Ir Ir Ir Ir Ir Ir Ir Ir Ir Ir Ir Ir Ir Ir Ir Ir Ir Ir Ir Ir Ir Ir Ir Ir Ir Ir Ir Ir Ir Ir Ir Ir Ir Ir Ir Ir Ir Ir Ir Ir Ir Ir Ir Ir Ir Ir Ir Ir Ir Ir Ir Ir Ir Ir Ir Ir Ir Ir Ir Ir Ir Ir Ir Ir Ir Ir Ir Ir Ir Ir Ir Ir Ir Ir Ir Ir Ir Ir Ir Ir Ir Ir Ir Ir Ir Ir Ir Ir Ir Ir Ir Ir Ir Ir Ir Ir Ir Ir Ir Ir Mg", "lowest_form_A": [[-0.68, 14.33, 0.55], [-2.04, 8.36, 1.16], [-0.68, 10.69, 1.72], [-2.04, 14.77, 23.24], [-0.68, 12.43, 23.79], [-2.04, 10.25, 24.41], [2.04, 6.18, 0.55], [0.68, 0.2, 1.16], [2.04, 2.53, 1.72], [0.68, 6.61, 23.24], [2.04, 4.28, 23.79], [0.68, 2.1, 24.41], [2.04, 14.33, 0.55], [0.68, 8.36, 1.16], [2.04, 10.69, 1.72], [0.68, 14.77, 23.24], [2.04, 12.43, 23.79], [0.68, 10.25, 24.41], [4.76, 14.33, 0.55], [3.4, 8.36, 1.16], [4.76, 10.69, 1.72], [3.4, 14.77, 23.24], [4.76, 12.43, 23.79], [3.4, 10.25, 24.41], [-2.04, 12.92, 2.41], [-0.68, 15.18, 3.06], [-2.04, 9.31, 3.69], [-0.68, 11.57, 4.33], [-2.04, 13.84, 4.98], [-0.68, 16.12, 5.61], [-2.04, 10.21, 6.26], [-0.68, 12.47, 6.91], [-2.04, 14.75, 7.52], [-0.68, 8.87, 8.19], [-2.03, 11.12, 8.84], [-0.68, 13.4, 9.49], [-2.06, 15.66, 10.08], [-0.68, 9.74, 10.77], [-2.02, 12.13, 11.4], [-2.04, 10.12, 13.02], [-2.04, 13.74, 14.14], [-0.68, 11.55, 14.87], [-2.04, 9.27, 15.53], [-0.68, 15.14, 16.07], [-2.04, 12.9, 16.77], [-0.68, 10.64, 17.44], [-2.05, 8.34, 18.06], [-0.68, 14.26, 18.7], [-2.05, 12.0, 19.33], [-0.68, 9.72, 19.97], [-2.04, 15.62, 20.65], [-0.68, 13.37, 21.25], [-2.04, 11.09, 21.89], [-0.68, 8.83, 22.55], [0.68, 4.76, 2.41], [2.04, 7.03, 3.06], [0.68, 1.15, 3.68], [2.04, 3.41, 4.31], [0.68, 5.68, 4.98], [2.04, 7.96, 5.61], [0.68, 2.06, 6.25], [2.04, 4.3, 6.89], [0.68, 6.58, 7.52], [2.04, 0.71, 8.18], [0.68, 2.96, 8.81], [2.07, 5.24, 9.46], [0.68, 7.51, 10.08], [2.04, 1.6, 10.77], [0.68, 3.9, 11.35], [2.04, 6.1, 11.93], [0.63, 1.92, 13.02], [2.04, 7.94, 13.66], [0.68, 5.58, 14.18], [2.04, 3.36, 14.87], [0.66, 1.1, 15.52], [2.06, 6.98, 16.13], [0.68, 4.74, 16.77], [2.03, 2.47, 17.44], [0.67, 0.18, 18.06], [2.04, 6.1, 18.71], [0.68, 3.86, 19.35], [2.04, 1.57, 19.97], [0.68, 7.46, 20.65], [2.04, 5.21, 21.28], [0.68, 2.94, 21.9], [2.04, 0.68, 22.55], [0.68, 12.92, 2.41], [2.04, 15.18, 3.06], [0.68, 9.31, 3.69], [2.04, 11.56, 4.31], [0.68, 13.84, 4.98], [2.04, 16.12, 5.61], [0.68, 10.21, 6.26], [2.03, 12.46, 6.89], [0.68, 14.75, 7.52], [2.04, 8.87, 8.18], [0.67, 11.12, 8.84], [2.01, 13.39, 9.46], [0.7, 15.66, 10.08], [2.04, 9.75, 10.77], [0.66, 12.12, 11.39], [2.03, 14.25, 11.93], [0.68, 10.12, 13.02], [2.04, 16.1, 13.66], [0.68, 13.74, 14.14], [2.04, 11.52, 14.87], [0.68, 9.27, 15.53], [2.02, 15.14, 16.12], [0.68, 12.9, 16.77], [2.04, 10.62, 17.44], [0.68, 8.34, 18.06], [2.03, 14.26, 18.71], [0.69, 12.0, 19.33], [2.04, 9.73, 19.98], [0.68, 15.62, 20.65], [2.04, 13.36, 21.28], [0.68, 11.09, 21.89], [2.04, 8.83, 22.55], [3.4, 12.92, 2.41], [4.76, 15.18, 3.06], [3.4, 9.31, 3.68], [4.76, 11.56, 4.31], [3.4, 13.83, 4.98], [4.76, 16.12, 5.62], [3.4, 10.21, 6.25], [4.76, 12.46, 6.88], [3.4, 14.74, 7.52], [4.76, 8.86, 8.18], [3.39, 11.12, 8.81], [4.76, 13.38, 9.45], [3.4, 15.66, 10.08], [4.76, 9.72, 10.76], [3.4, 12.06, 11.34], [4.76, 14.24, 11.93], [3.44, 10.08, 13.02], [4.76, 16.11, 13.65], [3.39, 13.74, 14.18], [4.76, 11.5, 14.88], [3.42, 9.25, 15.52], [4.76, 15.14, 16.14], [3.4, 12.89, 16.77], [4.76, 10.62, 17.44], [3.41, 8.34, 18.06], [4.76, 14.26, 18.71], [3.4, 12.01, 19.35], [4.76, 9.72, 19.97], [3.4, 15.62, 20.65], [4.76, 13.36, 21.27], [3.4, 11.09, 21.9], [4.76, 8.83, 22.55], [-0.68, 15.64, 12.59]], "top_of_the_easiest_route_A": [[-0.68, 14.33, 0.55], [-2.04, 8.36, 1.16], [-0.68, 10.69, 1.72], [-2.04, 14.77, 23.24], [-0.68, 12.43, 23.79], [-2.04, 10.25, 24.41], [2.04, 6.18, 0.55], [0.68, 0.2, 1.16], [2.04, 2.53, 1.72], [0.68, 6.61, 23.24], [2.04, 4.28, 23.79], [0.68, 2.1, 24.41], [2.04, 14.33, 0.55], [0.68, 8.36, 1.16], [2.04, 10.69, 1.72], [0.68, 14.77, 23.24], [2.04, 12.43, 23.79], [0.68, 10.25, 24.41], [4.76, 14.33, 0.55], [3.4, 8.36, 1.16], [4.76, 10.69, 1.72], [3.4, 14.77, 23.24], [4.76, 12.43, 23.79], [3.4, 10.25, 24.41], [-2.03, 12.92, 2.41], [-0.67, 15.2, 3.06], [-2.03, 9.32, 3.7], [-0.67, 11.57, 4.31], [-2.02, 13.85, 4.98], [-0.67, 16.13, 5.63], [-2.03, 10.23, 6.24], [-0.66, 12.49, 6.88], [-2.02, 14.76, 7.53], [-0.66, 8.89, 8.2], [-2.01, 11.19, 8.81], [-0.65, 13.42, 9.44], [-2.03, 15.65, 10.13], [-0.64, 9.79, 10.75], [-0.69, 14.23, 11.94], [-2.11, 9.85, 12.99], [-0.83, 15.97, 13.79], [-2.06, 13.69, 14.18], [-0.72, 11.47, 14.8], [-2.09, 9.23, 15.52], [-0.68, 15.1, 16.2], [-2.07, 12.84, 16.75], [-0.71, 10.59, 17.44], [-2.07, 8.32, 18.07], [-0.7, 14.22, 18.71], [-2.06, 11.99, 19.36], [-0.7, 9.71, 19.97], [-2.05, 15.6, 20.65], [-0.69, 13.35, 21.28], [-2.04, 11.08, 21.9], [-0.68, 8.82, 22.54], [0.68, 4.77, 2.41], [2.05, 7.04, 3.06], [0.69, 1.16, 3.7], [2.05, 3.42, 4.31], [0.69, 5.69, 4.98], [2.05, 7.98, 5.6], [0.7, 2.07, 6.25], [2.06, 4.33, 6.89], [0.69, 6.61, 7.51], [2.07, 0.73, 8.19], [0.72, 3.02, 8.82], [2.05, 5.28, 9.41], [0.69, 7.5, 10.09], [2.07, 1.68, 10.66], [0.57, 3.55, 12.4], [1.96, 5.99, 11.93], [2.01, 7.91, 13.66], [0.66, 5.56, 14.2], [2.02, 3.29, 14.8], [0.67, 1.06, 15.46], [2.02, 6.96, 16.16], [0.67, 4.7, 16.78], [2.01, 2.44, 17.43], [0.67, 0.16, 18.06], [2.02, 6.08, 18.71], [0.67, 3.84, 19.35], [2.02, 1.55, 19.97], [0.67, 7.45, 20.64], [2.03, 5.2, 21.28], [0.67, 2.93, 21.9], [2.04, 0.66, 22.54], [0.68, 12.93, 2.41], [2.04, 15.2, 3.06], [0.69, 9.32, 3.68], [2.05, 11.58, 4.32], [0.69, 13.85, 4.98], [2.05, 16.12, 5.63], [0.69, 10.23, 6.25], [2.05, 12.5, 6.9], [0.7, 14.78, 7.54], [2.06, 8.88, 8.19], [0.69, 11.16, 8.82], [2.07, 13.43, 9.47], [0.7, 15.72, 10.16], [2.06, 9.75, 10.74], [0.74, 12.09, 11.34], [2.04, 14.32, 12.02], [0.71, 10.08, 13.0], [0.93, 17.24, 12.76], [0.65, 13.73, 14.17], [2.02, 11.51, 14.88], [0.66, 9.24, 15.52], [2.02, 15.13, 16.1], [0.65, 12.85, 16.75], [2.02, 10.61, 17.45], [0.66, 8.32, 18.07], [2.03, 14.22, 18.69], [0.65, 11.98, 19.34], [2.03, 9.71, 19.98], [0.67, 15.6, 20.64], [2.03, 13.35, 21.25], [0.68, 11.08, 21.9], [2.03, 8.82, 22.55], [3.4, 12.92, 2.41], [4.76, 15.19, 3.06], [3.41, 9.32, 3.69], [4.77, 11.57, 4.31], [3.41, 13.85, 4.98], [4.78, 16.13, 5.62], [3.42, 10.23, 6.26], [4.78, 12.48, 6.88], [3.42, 14.77, 7.53], [4.77, 8.89, 8.21], [3.43, 11.15, 8.82], [4.78, 13.42, 9.42], [3.42, 15.69, 10.12], [4.82, 9.85, 10.75], [3.44, 12.08, 11.36], [4.8, 14.19, 11.93], [3.41, 10.06, 13.01], [4.78, 16.05, 13.67], [3.36, 13.78, 14.18], [4.74, 11.51, 14.84], [3.38, 9.26, 15.54], [4.72, 15.12, 16.15], [3.38, 12.86, 16.75], [4.74, 10.6, 17.43], [3.39, 8.32, 18.08], [4.74, 14.23, 18.71], [3.39, 11.99, 19.34], [4.75, 9.71, 19.98], [3.39, 15.6, 20.64], [4.75, 13.35, 21.28], [3.39, 11.08, 21.89], [4.75, 8.82, 22.55], [-2.05, 12.04, 11.6]]}, "run_times": ["search for forms and paths on the learned potential PET-MAD, 16 runs (107 to 153 atoms): 2 to 2,163 s each on 8 vCPUs (AMD EPYC, Intel Xeon).", "search for forms and paths on the learned potential PET-MAD, 2 runs (151 to 153 atoms): 3,295 to 3,700 s each on 16 vCPUs (AMD EPYC, Intel Xeon).", "force constants on the learned potential PET-MAD, from which DFT's optimiser starts, 17 runs (151 to 153 atoms): 44 to 254 s each on 8 vCPUs (AMD EPYC, Intel Xeon).", "r²SCAN relaxations of forms, paths and saddles in the DFT code, 21 runs (151 to 153 atoms): 14 to 125 s each on one H100.", "r²SCAN single point, with a search for lower electronic states, in the DFT code, 30 runs (107 to 153 atoms): 41 to 65 s each on one H100.", "PBEsol stresses of the perfect crystal, for its lattice, in the DFT code (1 atoms): 5 s on 16 vCPUs (AMD EPYC).", "PBEsol single point, with a search for lower electronic states, in the DFT code, 9 runs (151 to 153 atoms): 22 to 35 s each on one H100.", "RPBE stresses of the perfect crystal, for its lattice, in the DFT code (1 atoms): 5 s on 16 vCPUs (AMD EPYC).", "RPBE single point, with a search for lower electronic states, in the DFT code, 9 runs (151 to 153 atoms): 24 to 34 s each on one H100.", "r²SCAN single point, with a search for lower electronic states, in the DFT code, 2 runs (108 to 152 atoms): 49 to 52 s each on one H200.", "PBEsol single point, with a search for lower electronic states, in the DFT code (152 atoms): 20 s on one H200.", "RPBE single point, with a search for lower electronic states, in the DFT code (152 atoms): 25 s on one H200.", "r²SCAN relaxations of forms, paths and saddles in the DFT code, 6 runs (107 to 108 atoms): 341 to 806 s each on 8 vCPUs (AMD EPYC, AMD EPYC 9755, Intel Xeon).", "PBEsol single point, with a search for lower electronic states, in the DFT code, 5 runs (107 to 108 atoms): 218 to 272 s each on 8 vCPUs (AMD EPYC, AMD EPYC 9755).", "RPBE single point, with a search for lower electronic states, in the DFT code, 5 runs (107 to 108 atoms): 241 to 415 s each on 8 vCPUs (AMD EPYC, AMD EPYC 9755)."]}